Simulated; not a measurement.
{"formula": "LaNiCuZn2", "space_group": "Imm2", "property": "plasma frequency and Fermi velocity", "method": {"name": "r²SCAN", "program": "The DFT code and BoltzTraP2 26.3.1", "known_error": "In our tests on 28 metals, its plasma frequencies missed the measured ones by 13% in the median and were mostly too high, most of all in the magnets Fe and FeSn, at 1.7 and 2.6 times the measured."}, "notes": ["BoltzTraP2 interpolated the bands from 980 irreducible k-points. The sums over the Fermi surface are at 300 K, without spin–orbit coupling. The plasma frequency is Drude's, unscreened. All electrons are taken to have one mean free path λ, which isn't calculated. Correlations that make electrons heavier are left out."], "values": {"plasma_frequency_eV": 4.95, "rms_fermi_velocity_1e5_m_per_s": 5.85, "resistivity_times_mean_free_path_1e-16_ohm_m2": 12.3, "lowest_plasma_frequency_eV": 3.46, "highest_plasma_frequency_eV": 5.59, "resistivity_times_mean_free_path_along_best_axis_1e-16_ohm_m2": 9.75, "resistivity_times_mean_free_path_along_worst_axis_1e-16_ohm_m2": 24.0}, "structure": {"cell": {"a": 4.001, "b": 4.121, "c": 10.648}, "sites": [["La", "2a", 0, 0, 0], ["Ni", "2a", 0, 0, 0.3977], ["Cu", "2b", 0, 0.5, 0.2661], ["Zn", "2a", 0, 0, 0.6275], ["Zn", "2b", 0, 0.5, 0.7639]], "relaxed_in": "r²SCAN", "starting_structure": "a calculated one from the Alexandria database"}, "ground_state": {"method": "r²SCAN", "program": "dft", "energy_above_hull_meV_per_atom": 88, "magnetic_order": "none"}, "notes_on_the_results": {"notes": ["The plasma frequency is 5.59 eV along b, 5.50 along a and 3.46 along c, with a root mean square of 4.95. On their own k-mesh, these sums have 0.48 states per eV and atom at the Fermi level.", "The resistivity times λ is 9.75 × 10⁻¹⁶ Ω m² along b, 10.0 along a and 24.0 along c, with a harmonic mean of 12.3."]}, "run_times": {"this_property": ["r²SCAN single point with band energies, 4 runs (5 atoms, 480 k-points): from 19 s (bands at 152 k-points) to 35 s (bands at 320 k-points) on 4 vCPUs (AMD EPYC), summing to 1.9 min.", "r²SCAN single point with band energies (5 atoms, 480 k-points, bands at 980 k-points): 14 s on 16 vCPUs (AMD EPYC).", "BoltzTraP2, band interpolation and Boltzmann transport, 3 runs (5 atoms, 5 bands): from 5 s (152 irreducible k-points) to 13 s (980 irreducible k-points) on 4 vCPUs (AMD EPYC), summing to 25 s.", "Together these used 13 vCPU-minutes."]}}